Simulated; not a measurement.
{"series": "Permittivity and gap: perovskite AZrO₃ with 1 N for O and 1 F for O in 8 formula units, in the lowest arrangement found, stress-free", "what_changes": "A", "about": "These values are gathered from the members' own records, and the series may have further members that aren't given here. A pair of members is compared in the methods that have both. The methods disagree on it if two put it in opposite orders, each by more than any stated margin, and it's otherwise too close to tell if one is within that margin. Signs are counted likewise. A percentage is null where the mean size is within the margin. Agreement between methods doesn't show that they're right.", "quantities": [{"quantity": "1000 over the mean static permittivity", "methods_and_checks": ["DFT in VASP at 0 K, in small ordered cells, from structures that the learned potential PET-MAD proposed. Each functional has its own relaxations. A ferroelectric cell's permittivity is that of one frozen domain. So a dopant or strain that makes it more polar can lower it here, and yet raise it at room temperature, by bringing the Curie point nearer. No such permittivity has a check against measurements. Of the checks against measurements that bear on such cells, r²SCAN+rVV10 passed 2 and missed 1, as the members' records say. It missed the check of changes with doping and alloying. A doped cell is one arrangement in one shape of cell, either of which can decide the sign of a change."], "members": [{"member": "Ba", "note": "Its own record lists a doubt.", "r²SCAN+rVV10": 22.1, "PBEsol": 19.3, "LDA": 22.1}, {"member": "Sr", "note": "By formal charges, its ions' shifts give a polarisation in µC/cm² of 1.5 in r²SCAN+rVV10, 1.6 in PBEsol and 1.7 in the LDA. Its own record lists a doubt.", "r²SCAN+rVV10": 30.8, "PBEsol": 28.1, "LDA": 32.0}], "agreement": {"margin": 0.4, "all methods": {"on_each_member's_sign": {"agree": 2, "disagree": 0}, "on_each_pair's_order": {"agree": 1, "disagree": 0}}, "PBEsol against r²SCAN+rVV10": {"on_each_member's_sign": {"agree": 2, "disagree": 0}, "on_each_pair's_order": {"agree": 1, "disagree": 0}, "mean_difference": -2.75, "mean_absolute_difference_as_percent_of_the_mean_size": 10.4, "mean_absolute_difference_in_changes_between_members_as_percent_of_their_mean_size": 1.1}, "LDA against r²SCAN+rVV10": {"on_each_member's_sign": {"agree": 2, "disagree": 0}, "on_each_pair's_order": {"agree": 1, "disagree": 0}, "mean_difference": 0.6, "mean_absolute_difference_as_percent_of_the_mean_size": 2.3, "mean_absolute_difference_in_changes_between_members_as_percent_of_their_mean_size": 13.8}}}, {"quantity": "the permittivity between fields of ±1 MV/cm along the most polarisable axis", "methods_and_checks": ["DFT in VASP at 0 K, in small ordered cells, from structures that the learned potential PET-MAD proposed. Each functional has its own relaxations. For such cells it has no check against measurements. A doped cell is one arrangement in one shape of cell, either of which can decide the sign of a change."], "members": [{"member": "Ba", "note": "Its own record lists a doubt.", "r²SCAN+rVV10": 48.0, "PBEsol": 55.8, "LDA": 48.5}, {"member": "Sr", "note": "Its own record lists a doubt.", "r²SCAN+rVV10": 32.8, "PBEsol": 36.4, "LDA": 32.9}], "agreement": {"margin": 1.4, "all methods": {"on_each_member's_sign": {"agree": 2, "disagree": 0}, "on_each_pair's_order": {"agree": 1, "disagree": 0}}, "PBEsol against r²SCAN+rVV10": {"on_each_member's_sign": {"agree": 2, "disagree": 0}, "on_each_pair's_order": {"agree": 1, "disagree": 0}, "mean_difference": 5.7, "mean_absolute_difference_as_percent_of_the_mean_size": 14.1, "mean_absolute_difference_in_changes_between_members_as_percent_of_their_mean_size": 27.6}, "LDA against r²SCAN+rVV10": {"on_each_member's_sign": {"agree": 2, "disagree": 0}, "on_each_pair's_order": {"agree": 1, "disagree": 0}, "mean_difference": 0.3, "mean_absolute_difference_as_percent_of_the_mean_size": 0.7, "mean_absolute_difference_in_changes_between_members_as_percent_of_their_mean_size": 2.6}}}, {"quantity": "the gap, in eV", "methods_and_checks": ["DFT in VASP at 0 K, in small ordered cells, from structures that the learned potential PET-MAD proposed. Each functional has its own relaxations, but for the hybrids and any G₀W₀, which are on the r²SCAN+rVV10 structures. Of the checks against measurements that bear on such cells, HSE06 passed 1 and missed none, as the members' records say. A doped cell is one arrangement in one shape of cell, either of which can decide the sign of a change."], "members": [{"member": "Ba", "note": "Its own record lists a doubt.", "r²SCAN+rVV10": 3.29, "PBEsol": 2.84, "LDA": 2.84, "HSE06": 4.18, "dielectric-dependent hybrid": 4.53}, {"member": "Sr", "note": "Its own record lists a doubt.", "r²SCAN+rVV10": 3.71, "PBEsol": 3.23, "LDA": 3.22, "HSE06": 4.63, "dielectric-dependent hybrid": 5.08}], "agreement": {"margin": 0.02, "all methods": {"on_each_member's_sign": {"agree": 2, "disagree": 0}, "on_each_pair's_order": {"agree": 1, "disagree": 0}}, "PBEsol against r²SCAN+rVV10": {"on_each_member's_sign": {"agree": 2, "disagree": 0}, "on_each_pair's_order": {"agree": 1, "disagree": 0}, "mean_difference": -0.465, "mean_absolute_difference_as_percent_of_the_mean_size": 13.3, "mean_absolute_difference_in_changes_between_members_as_percent_of_their_mean_size": 7.1}, "LDA against r²SCAN+rVV10": {"on_each_member's_sign": {"agree": 2, "disagree": 0}, "on_each_pair's_order": {"agree": 1, "disagree": 0}, "mean_difference": -0.47, "mean_absolute_difference_as_percent_of_the_mean_size": 13.4, "mean_absolute_difference_in_changes_between_members_as_percent_of_their_mean_size": 9.5}, "HSE06 against r²SCAN+rVV10": {"on_each_member's_sign": {"agree": 2, "disagree": 0}, "on_each_pair's_order": {"agree": 1, "disagree": 0}, "mean_difference": 0.905, "mean_absolute_difference_as_percent_of_the_mean_size": 25.9, "mean_absolute_difference_in_changes_between_members_as_percent_of_their_mean_size": 7.1}, "dielectric-dependent hybrid against r²SCAN+rVV10": {"on_each_member's_sign": {"agree": 2, "disagree": 0}, "on_each_pair's_order": {"agree": 1, "disagree": 0}, "mean_difference": 1.31, "mean_absolute_difference_as_percent_of_the_mean_size": 37.3, "mean_absolute_difference_in_changes_between_members_as_percent_of_their_mean_size": 31.0}}}]}